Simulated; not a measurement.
{"formula": "BaCu2CrS4", "space_group": "I222", "property": "refractive index and optical absorption", "method": {"name": "r²SCAN by independent particles, moved to HSE06's gap, without excitons, local fields, phonons or spin–orbit coupling", "program": "dft", "known_error": "We have no test on magnets, and in our tests on 54 other crystals with direct gaps over 1.2 eV, it missed the refractive index measured below the gap by 3% on average."}, "notes": ["In a magnet one shift for all transitions is crude, and those within an ion's own shell, which colour many such crystals, are missing.", "HSE06 can open a false gap in a magnetic chalcogenide, pnictide or intermetallic compound of V, Cr, Fe, Co or Ni that is really a metal, or make a real gap far too wide: in one of our tests three times the measured one.", "The onsets share the error of HSE06's gap. In our tests on 44 magnetic insulators of 3d metals, HSE06 missed the measured gap, mostly an edge of absorption, by 0.7 eV on average, and was usually too wide.", "The remaining notes are on the crystal's structure and ground state.", "r²SCAN can choose the wrong magnetic order, or give one to a crystal that really has none."], "caution": "Some of these results are doubtful; see the notes after them.", "structure": {"cell": {"a": 6.002, "b": 7.379, "c": 8.155}, "sites": [["Ba", "2a", 0, 0, 0], ["Cu", "4j", 0, 0.5, 0.153], ["Cr", "2c", 0, 0, 0.5], ["S", "8k", 0.2066, 0.1713, 0.3378]], "relaxed_in": "r²SCAN", "starting_structure": "a calculated one from the Alexandria database"}, "values": {"refractive_index_at_long_wavelengths": 2.78, "electronic_permittivity": 7.74, "refractive_index_at_589_nm": 2.85, "refractive_index_at_589_nm_by_polarisation": {"along a": 3.35, "along b": 2.22, "along c": 2.87}, "birefringence_at_long_wavelengths": 0.175, "birefringence_at_589_nm": 1.139, "abbe_number": null, "onset_of_direct_absorption_at_1_per_μm_eV": 1.31, "onset_above_band_gap_eV": 0.11, "onset_of_direct_absorption_at_10_per_μm_eV": 1.78, "direct_absorption_at_589_nm_per_μm": 21, "efficiency_of_an_ideal_solar_cell_0.5_μm_thick_by_direct_absorption_percent": 29.3}, "ground_state": {"method": "r²SCAN", "program": "dft", "energy_above_hull_meV_per_atom": 123, "magnetic_order": "antiferromagnetic"}, "notes_on_the_results": {"notes": ["Every transition is moved up by 0.56 eV, which makes the least direct gap 1.31 eV, as in HSE06. The band gap in HSE06 is 1.21 eV, and without phonons nothing is absorbed between the two.", "The transition across r²SCAN's least direct gap is weak: its Kane energy 2|p|²/m is 0.17 eV, as a mean over polarisations (0.00 along a, 0.50 along b and 0.00 along c). The first transition at that point whose mean Kane energy is 1 eV or more lies 2.43 eV higher.", "Some polarisation reaches 1 per μm at 1.31 eV, and at 1.49 eV all of them do, a spread of 0.18 eV. By axis, it is first reached at 1.47 eV along a, 1.31 eV along b and 1.35 eV along c.", "Up to 8 eV, the mean ε₂, smoothed by 0.1 eV, has peaks of 5.6 at 2.0 eV, 7.2 at 3.0 eV, 6.8 at 4.1 eV and 6.0 at 6.0 eV.", "Light of 589 nm lies above the direct gap, so the index there is the real part of a complex one, which we haven't tested and which can change fast with the wavelength. The mean index rises by 0.0064 from 656 to 486 nm, for an Abbe number of 288.1, which doesn't count, since the crystal absorbs at or near those wavelengths.", "Sunlight (AM1.5G) offers 39.6 mA/cm² above the band gap of 1.21 eV, of which a film 500 nm thick on a mirror, with no reflection at its front, absorbs 35.0 by direct transitions. With only the radiative loss of a perfect absorber with that gap, a film's efficiency would be 29.3%.", "The order of its spins splits polarisations that the given structure makes alike, so the spread of the onsets is unsure, and the birefringence may owe something to that order.", "The remaining notes are on the crystal's structure and ground state.", "Without a U, the gap in r²SCAN of a compound with moments on an open d shell can be several times too narrow."]}, "run_times": {"this_property": ["HSE06 single point with band energies, 2 runs (16 atoms, 24 k-points, spin-polarised): 46 s (bands at 1 k-point) and 67 s (bands at 5 k-points) on 16 vCPUs (AMD EPYC).", "r²SCAN single point with independent-particle optics (16 atoms, 108 k-points, 174 bands, k·p interpolation between the k-points, spin-polarised): 92 s on 16 vCPUs (AMD EPYC).", "r²SCAN single point with independent-particle optics (16 atoms, 108 k-points, 1 k-point for the optics, 44 empty bands, spin-polarised): 60 s on 16 vCPUs (AMD EPYC).", "Together these used 71 vCPU-minutes."]}}